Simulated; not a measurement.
{"formula": "C20H8CoN6S8", "space_group": "P-1", "property": "orbital make-up of the electronic states", "method": {"name": "r²SCAN+rVV10, with Löwdin's projections of the states", "program": "our DFT code", "known_error": "In our tests on 61 crystals, our DFT code and VASP agreed within 0.05 eV on a centre and 1 point on a share nine times in ten, but another choice of orbitals often changes a share by 10 to 60% of itself, and typically moves a centre by 0.1 eV, or by 0.3 for an early metal's d and 0.7 for a metal's p."}, "notes": ["Our DFT code projects the states on free atoms' orbitals, made orthogonal by Löwdin's method, and our own script averages over energy, so counts and shares are approximate.", "A shell's centre is the mean energy of the middle 80% of its filled states, over all its element's atoms, and its marks are the means around their 10% and 90% points. Its count includes its share of the bonds, so a formally empty shell has one too.", "Energies are from the valence-band top, and states are counted down to −12 eV. A shell may have gaps between its marks, so its centre is a mean and needn't be a level. Weight in a distant band can pull a mark far out, and the centre too.", "The shares of the highest filled and the lowest empty state are means over any states that are degenerate with them. Those within 0.3 eV can differ, since a flatter band nearby can outweigh that state.", "The rest of the states lies in shells that aren't named, such as most elements' outer s, or in no orbital, as between the atoms. Most metals' empty p shells aren't projected on, so their neighbours' counts and shares take in part of that weight.", "The remaining notes are on the crystal's structure and ground state.", "Without a U, the gap in r²SCAN+rVV10 of a compound with moments on an open d shell can be several times too narrow.", "r²SCAN+rVV10 can choose the wrong magnetic order, or give one to a crystal that really has none."], "caution": "Some of these results are doubtful; see the notes after them.", "values": {"filled_shells": {"Co 3d": {"electrons_per_atom": 7.7, "centre_eV": -1.74, "lower_mark_eV": -4.0, "upper_mark_eV": -0.2}, "C 2p": {"electrons_per_atom": 2.6, "centre_eV": -5.66, "lower_mark_eV": -10.3, "upper_mark_eV": -2.3}, "N 2p": {"electrons_per_atom": 3.5, "centre_eV": -4.34, "lower_mark_eV": -7.0, "upper_mark_eV": -2.6}, "H 1s": {"electrons_per_atom": 0.7, "centre_eV": -6.44, "lower_mark_eV": -9.9, "upper_mark_eV": -4.1}, "S 3p": {"electrons_per_atom": 3.7, "centre_eV": -4.12, "lower_mark_eV": -8.0, "upper_mark_eV": -1.4}}, "shares_within_0.3_eV_of_the_valence_band_top_percent": {"Co 3d": 44, "S 3p": 30, "C 2p": 12, "N 2p": 10, "the rest": 4}, "shares_within_0.3_eV_of_the_conduction_band_bottom_percent": {"S 3p": 48, "N 2p": 28, "C 2p": 15, "Co 3d": 5, "the rest": 4}, "shares_of_the_highest_filled_state_percent": {"S 3p": 54, "Co 3d": 17, "C 2p": 16, "N 2p": 11, "the rest": 2}, "shares_of_the_lowest_empty_state_percent": {"S 3p": 51, "N 2p": 30, "C 2p": 16, "the rest": 4}, "other_spins_edge_below_the_valence_band_top_eV": 0.02, "other_spins_edge_above_the_conduction_band_bottom_eV": 0.08, "top_and_bottom_have_opposite_spins": true}, "structure": {"cell": {"a": 6.892, "b": 7.116, "c": 12.791, "alpha": 78.6, "beta": 79.3, "gamma": 71.86}, "sites": [["Co", "1a", 0, 0, 0], ["C", "2i", 0.0655, 0.3338, 0.648], ["C", "2i", 0.115, 0.8404, 0.6695], ["C", "2i", 0.1223, 0.8773, 0.773], ["C", "2i", 0.1431, 0.3465, 0.739], ["C", "2i", 0.2036, 0.2798, 0.5585], ["C", "2i", 0.3095, 0.8422, 0.8089], ["C", "2i", 0.3573, 0.3029, 0.7391], ["C", "2i", 0.4165, 0.2365, 0.5589], ["C", "2i", 0.4992, 0.759, 0.7483], ["C", "2i", 0.4962, 0.2457, 0.6485], ["N", "2i", 0.116, 0.8072, 0.5842], ["N", "2i", 0.1881, 0.4143, 0.9198], ["N", "2i", 0.3415, 0.3163, 0.2967], ["H", "2i", 0.0988, 0.6285, 0.3528], ["H", "2i", 0.1461, 0.2701, 0.4872], ["H", "2i", 0.3391, 0.7909, 0.3515], ["H", "2i", 0.4786, 0.8044, 0.5124], ["S", "2i", 0.0034, 0.4126, 0.8596], ["S", "2i", 0.1033, 0.0374, 0.1437], ["S", "2i", 0.3196, 0.8885, 0.9345], ["S", "2i", 0.4163, 0.3268, 0.8596]], "relaxed_in": "r²SCAN+rVV10", "starting_structure": "a measured one from the Crystallography Open Database"}, "ground_state": {"method": "r²SCAN+rVV10", "program": "our DFT code", "energy_above_hull_meV_per_atom": 363, "magnetic_order": "ferromagnetic", "kind_of_order_is_decided_in_this_method": false}, "notes_on_the_results": {"notes": ["What a shell has below the lowest energy that is counted, as in the 2s bands of N, O and F, is left out, so its count can be short. That limit may run through a band here, so the marks and centres of C 2p may depend on it.", "The remaining notes are on the crystal's structure and ground state.", "The magnetic order is undecided, since the lowest states are too close to rank with confidence."]}, "run_times": {"this_property": ["Our DFT code, r²SCAN+rVV10 single point with density of states (43 atoms, 75 k-points, 405-point k-mesh for the density of states, spin-polarised): 16 min on 16 vCPUs (AMD EPYC)."]}}